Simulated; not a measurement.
{"formula": "FrGdCdTe3", "space_group": "Cmcm", "property": "electric field gradients and quadrupole couplings", "method": {"name": "r²SCAN+rVV10", "program": "dft", "known_error": "In our tests on 74 crystals, none a known magnet or with a U, 83 quadrupole couplings lay typically 10% from the measured ones, but small ones can be far off, and in four salts with nearly degenerate d orbitals Fe's Mössbauer splittings were mostly 1.6 to 3 times too large."}, "notes": ["The gradients are for atoms at rest. Vzz is the tensor's principal value of largest size. A coupling is the size of eQVzz/h, for the isotope's tabulated quadrupole moment Q (Stone, IAEA, INDC(NDS)-0833, 2021). A site's number counts its element's sites in the structure's order.", "Spin–orbit coupling is left out, which can move the gradients at and beside Gd and Te. In our tests it moved some heavy elements' by next to nothing, and Bi's in Bi₂Se₃ by over half.", "The gradient at Gd is less sure than the known error says: in our tests on three metals, Gd's was 0.4 to 1.6 times the measured one.", "We haven't compared a gradient at Fr with measurement, so the known error doesn't cover it.", "The gradients are those of the magnetic state, whose order, uneven filling of the orbitals or slight distortion can give a site a gradient or an asymmetry that the structure's symmetry forbids. Where it makes a site's atoms differ, the largest is given. An NQR line leaves out the hyperfine field of that order, which would split it.", "The remaining notes are on the crystal's structure and ground state.", "Nearly all the compounds of Fr from which the hull is built are copies of like elements' compounds, so a missing competing phase is likelier than usual.", "The gap in r²SCAN+rVV10 is typically 20 to 30% too narrow, by our tests.", "With spin–orbit coupling a gap in r²SCAN+rVV10 is usually too narrow, so it needn't be nearer the real one than the gap without.", "r²SCAN+rVV10 can choose the wrong magnetic order, or give one to a crystal that really has none."], "caution": "Some of these results are doubtful; see the notes after them.", "structure": {"cell": {"a": 4.527, "b": 17.049, "c": 11.861}, "sites": [["Fr", "4c", 0, 0.2529, 0.25], ["Gd", "4a", 0, 0, 0], ["Cd", "4c", 0, 0.541, 0.25], ["Te", "4c", 0, 0.938, 0.25], ["Te", "8f", 0, 0.3767, 0.5464]], "relaxed_in": "r²SCAN+rVV10", "starting_structure": "a guess, made by putting other elements into another crystal's structure, with its cell estimated from like compounds, by learned potentials and a fit to DFT's volumes"}, "values": {"sites": {"Fr": {"Vzz_1e21_V_per_m2": 9.08, "asymmetry": 0.11}, "Gd": {"Vzz_1e21_V_per_m2": 6.65, "asymmetry": 0.04, "Vzz_axis": "along c", "isotope": "155Gd", "quadrupole_coupling_size_MHz": 204, "highest_NQR_line_MHz": 102}, "Cd": {"Vzz_1e21_V_per_m2": -5.21, "asymmetry": 0.31}, "Te1": {"Vzz_1e21_V_per_m2": -13.1, "asymmetry": 0.92}, "Te2": {"Vzz_1e21_V_per_m2": 24.2, "asymmetry": 0.08}}}, "ground_state": {"method": "r²SCAN+rVV10", "program": "dft", "energy_above_hull_meV_per_atom": 0, "magnetic_order": "antiferromagnetic"}, "notes_on_the_results": {"notes": ["Among the atoms of Gd, Vzz lies along 2 different directions.", "Where the asymmetry is near 1, Vzz's sign and axis say little.", "The remaining notes are on the crystal's structure and ground state.", "The ground state's band edges weren't searched for again with spin–orbit coupling, so its gap with that may be too wide."]}, "run_times": {"this_property": ["r²SCAN+rVV10 single point with electric field gradients (24 atoms, 48 k-points, spin-polarised): 4.2 min on 16 vCPUs (Intel Xeon)."]}}